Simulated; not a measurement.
{"formula": "FeRh4Zn2Sn", "space_group": "P4/mmm", "property": "magnetic moments under pressure", "method": {"name": "r²SCAN, from cells of slightly less and more volume with the shape and atoms relaxed, at 0 K", "program": "dft", "known_error": "In our tests of r²SCAN on three strongly magnetic metals, the net moment's fall with pressure was within 12% of the measured one in two of them, but three times too small in YFe₂, and in 29 crystals whose d ln m/d ln V was 1 or more, another meta-GGA found no magnetic order in half, and typically differed by a factor of two in the rest."}, "notes": ["The values leave out spin–orbit coupling.", "The remaining notes are on the crystal's structure and ground state.", "r²SCAN puts the magnetic metals Cr, Fe and Co too low in energy beside many of their compounds, so one that has been made can seem unstable, most of all where that element is among its competing phases.", "r²SCAN can give a metal moments that are too large, or that the real one lacks, and can choose the wrong order."], "structure": {"cell": {"a": 4.3, "c": 6.093}, "sites": [["Fe", "1a", 0, 0, 0], ["Rh", "4i", 0, 0.5, 0.2427], ["Zn", "1b", 0, 0, 0.5], ["Zn", "1c", 0.5, 0.5, 0], ["Sn", "1d", 0.5, 0.5, 0.5]], "relaxed_in": "r²SCAN", "starting_structure": "a calculated one from the Open Quantum Materials Database"}, "values": {"log_moment_slope_with_log_volume": 0.33, "hydrostatic_bulk_modulus_GPa": 201}, "ground_state": {"method": "r²SCAN", "program": "dft", "energy_above_hull_meV_per_atom": 8, "magnetic_order": "ferromagnetic"}, "notes_on_the_results": {"notes": ["With 2% less and more volume (steps of 0.02 in ln V), and the shape and atoms relaxed, in the same magnetic order, the pressure changes by +4.21 and −3.81 GPa, which is a bulk modulus of 201 GPa. Each 1% of volume changes a by 0.33% and c by 0.33%.", "The integral of the spin density's size, which is 0.65 μB per atom, changes by −0.65% when squeezed and by +0.65% when stretched, so d ln m/d ln V is 0.33. The net moment changes by −0.015 and +0.015 μB per formula unit."]}, "run_times": {"this_property": ["r²SCAN relaxation in a fixed cell, 5 runs (8 atoms, 768 k-points, spin-polarised): from 10 s (1 step) to 18 s (3 steps) on 16 vCPUs (AMD EPYC), summing to 68 s."]}}